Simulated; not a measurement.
{"formula": "Mg2Pd3Si", "space_group": "R-3m", "property": "optical response and colour of a metal", "method": {"name": "r²SCAN", "program": "dft", "known_error": "In our tests on 21 metals, its reflectance near 633 nm missed the measured one by 4 percentage points in the median, but by 19 to 28 in copper, TiN and AuAl₂, and in an earlier test by 38 in VN."}, "notes": ["The spectrum is that of independent particles, without local fields or spin–orbit coupling. The free electrons' damping isn't calculated, but taken as 0.1 eV. The transitions between bands are smeared by 0.1 eV, and their lifetimes, which would smooth peaks and dips, are left out.", "A reflectance is a flat surface's at normal incidence, and the colour is that of its mirror reflection in daylight. They and ε are means over polarisations. The film is free-standing and has that mean ε, and the sunlight is AM1.5G. The sphere is far smaller than the wavelength, and a value for a range is a mean over photon energy.", "The lowest plasmon is taken as the first energy at which ε₁ rises through zero with an ε₂ under 2, or under 5 if that zero is sharp. The strongest peak of energy loss can lie far higher. Over 8 eV ε₁ often grazes zero, so the plasmon can be many eV wide, and another zero could have counted. Its energy hasn't been tested against measurement."], "structure": {"cell": {"a": 5.427, "c": 11.268}, "sites": [["Mg", "6c", 0, 0, 0.3723], ["Pd", "9d", 0.5, 0, 0.5], ["Si", "3a", 0, 0, 0]], "relaxed_in": "r²SCAN", "starting_structure": "a calculated one from the Alexandria database"}, "values": {"unscreened_plasma_energy_of_free_electrons_eV": 3.49, "least_unscreened_plasma_energy_over_polarisations_eV": 2.58, "polarisation_of_plasmon_and_onset": "along c", "lowest_plasmon_eV": 13.15, "interband_onset_eV": null, "reflectance_percent": {"450 nm": 54, "550 nm": 61, "633 nm": 66, "650 nm": 66}, "permittivity_at_633_nm": {"ε1": -12, "ε2": 17}, "interband_ε2": {"0.5 eV": 77, "0.75 eV": 62, "1 eV": 46, "1.25 eV": 34, "1.5 eV": 36, "2 eV": 16, "3 eV": 8.3, "5 eV": 5.5}, "plasmonic_quality_−ε1/ε2_at_633_nm": 0.69, "colour_CIELAB": {"L*": 83, "a*": 0, "b*": 7, "C*": 7}, "sunlight_absorbed_by_an_opaque_piece_percent": 36, "daylight_through_a_10_nm_film_percent": 30, "width_of_hyperbolic_range_eV": 0.0, "absorption_of_a_small_sphere_in_water_um2_per_um3": {"400 to 700 nm": 21, "700 to 1350 nm": 3.9}, "mean_interband_ε2_from_800_to_2500_nm": 49}, "ground_state": {"method": "r²SCAN", "program": "dft", "energy_above_hull_meV_per_atom": 8, "magnetic_order": "none"}, "notes_on_the_results": {"notes": ["The free electrons' plasma energy is 3.49 eV (2.6 across c and 4.8 along c). The plasmon is given for light polarised along c, where the crystal conducts best. That polarisation's ε₁ first rises through zero at 9.10 eV, but with an ε₂ of 2.3 that is too damped to count as a plasmon. With such a loss a zero counts only if its width is under a fifth of its energy, and this one's width is 3.51 eV. The lowest zero that is sharp, or has little loss, is the plasmon at 13.15 eV.", "For light polarised along c, the ε₂ of the transitions between bands is already over 1 at 0.3 eV, the lowest energy that is looked at, so no onset is given. A clear window, in which it stays under 1 just above the plasmon, is looked for only where the plasmon lies under 5 eV.", "At 633 nm, by axis, ε is −6.3 + 16i across c and −22 + 18i along c. Depending on the polarisation, it reflects 59% across c and 79% along c, a contrast of 19 points by the unrounded values.", "The absorption of a small sphere of it in water has no strong, clear peak between 0.5 and 5 eV, but rises to 89 μm² per μm³ by 5 eV. The sphere's plasmon needs ε₁ near −3.5 and a small ε₂.", "From 0.37 eV to 1.46 eV, ε₁ is negative for one polarisation and positive for another, and that is the widest of several such stretches. But to count as hyperbolic it has to be larger in size than ε₂ in both, and no such range is 0.05 eV wide. Within that stretch it comes nearest at 0.54 eV, where ε is 12 + 58i across c and −52 + 132i along c."]}, "run_times": {"this_property": ["r²SCAN single point with independent-particle optics (6 atoms, 676 k-points, 338-point k-mesh for the optics, 85 bands, k·p interpolation between the k-points): 46 s on 4 vCPUs (AMD EPYC)."]}}